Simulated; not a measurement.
{"formula": "La4Mg7Ge6", "space_group": "C2/m", "property": "electron–phonon coupling and superconductivity", "method": {"name": "An attempt at harmonic phonons and their coupling to the electrons by linear response in r²SCAN, without spin–orbit coupling, and then at the isotropic Eliashberg equations, with an assumed μ* of 0.13, the conventional value (arXiv:cond-mat/9604124), which we take at the phonons' root mean square energy", "program": "dft", "known_error": "In our tests on 39 superconductors it gave 0.3 to 5.5 times the measured transition temperature, and typically 1.3 times, on 20 its λ was typically 1.5 times the value inferred from experiment, and a few metals that hardly superconduct, or don't, got transitions of up to 12 K."}, "notes": ["The DFT code relaxed the crystal again in r²SCAN, where its volume is the same. Linear response gave its harmonic phonons and their coupling to the electrons, on a mesh that stands for a supercell 13 Å wide. The electrons' smearing of 0.4 eV, with which the phonons were calculated, can hide a weak charge-density wave. For the sums over the Fermi surface, the phonons and their coupling were interpolated onto a much denser mesh."], "caution": "Some of these results are doubtful; see the notes after them.", "structure": {"cell": {"a": 16.903, "b": 4.467, "c": 12.682, "beta": 122.14}, "sites": [["La", "4i", 0.1304, 0, 0.3408], ["La", "4i", 0.2334, 0, 0.1101], ["Mg", "2a", 0, 0, 0], ["Mg", "4i", 0.1877, 0, 0.6559], ["Mg", "4i", 0.4412, 0, 0.1063], ["Mg", "4i", 0.4615, 0, 0.3627], ["Ge", "4i", 0.1043, 0, 0.8074], ["Ge", "4i", 0.352, 0, 0.4713], ["Ge", "4i", 0.3798, 0, 0.8504]], "relaxed_in": "r²SCAN", "starting_structure": "a measured one from the Crystallography Open Database"}, "values": {"electron_phonon_coupling_lambda": null, "superconducting_temperature_K": null}, "ground_state": {"method": "r²SCAN", "program": "dft", "energy_above_hull_meV_per_atom": 0, "magnetic_order": "ferromagnetic", "kind_of_order_is_decided_in_this_method": false}, "notes_on_the_results": {"notes": ["No value is given. The ground state has moments, which a run in PBEsol didn't keep, and this calculation is of the crystal without them.", "The run's numbers follow all the same. They may be far off.", "Coupling: λ = 0.63, with 0.55 states per eV per atom at r²SCAN's Fermi level. The density of states is averaged over much less than 0.1 eV, and a mean over that range differs from it. The phonons that couple have a logarithmic mean of 13.8 meV and a root mean square of 16.3 meV, so λ⟨ω²⟩ = 167 meV². That product goes inversely as the mass of the atoms that move, so it weighs light atoms most, and compares the strength of scattering only between crystals of like masses. The highest phonon is 38.7 meV.", "Phonons under 14.0 meV give half of λ. By wavevector, the 44% of the zone that couples most strongly gives half. The three lowest of the 51 branches give 13%. By the atoms that move, La gives 0.24, Mg gives 0.15 and Ge gives 0.24.", "Transition: the isotropic Eliashberg equations give 2.9 K with an assumed repulsion of μ* = 0.13 at the phonons' root mean square energy, 4.1 K with 0.10 and 1.9 K with 0.16. McMillan's formula gives 3.1 K, and Allen and Dynes's 3.2 K.", "The anisotropic equations, which let the gap vary over the Fermi surface as it can in a clean crystal, and follow the density of states away from the Fermi level, give 3.4 K. At a quarter of that temperature, the middle 90% of the states at the Fermi level have gaps of 0.38 to 0.63 meV, a spread of 49% of their mean.", "The coupling makes the electrons 1 + λ = 1.63 times as heavy, and with that their heat capacity over the temperature is γ = 35.99 mJ/(mol K²) per formula unit. The bands alone give a plasma energy of E = 1.9 eV and a Fermi speed of v = 0.25 × 10⁶ m/s, in the mean over directions. Without defects, the London penetration depth is then ħc√(1 + λ)/E = 131 nm. Mitrović's fit gives a superconducting gap of Δ = 0.44 meV for the isotropic transition, and so a coherence length of ħv/(πΔ(1 + λ)) = 72.1 nm.", "With an eighth of the points on the mesh for the Fermi surface, λ comes out within 1%, and the transition within 0.1 K. The full mesh's density of states is within 3% of the converged one. The phonons' own mesh wasn't refined. The phonons were calculated directly at none of the wavevectors that would double the primitive cell, so an instability there could be missed.", "The Fermi level lies on a narrow peak, where the density of states is 55% above its mean over about 0.2 eV either way. The smeared phonons don't feel that peak, and scattering would wash it out, so λ may be too high.", "The remaining notes are on the crystal's structure and ground state.", "The magnetic order is undecided, since a rougher run with opposed spins, which are slight within the atomic spheres, ended near or below parallel spins and wasn't followed up. DFT often gives a metal weak moments that the real one lacks, so this one's may not be real."]}, "run_times": {"this_property": ["r²SCAN single point (17 atoms, 30 k-points): 17 s on 4 vCPUs (Intel Xeon).", "r²SCAN single point (17 atoms, 240 k-points): 19 s on 16 vCPUs (Intel Xeon).", "r²SCAN relaxation (17 atoms, 108 k-points, 5 steps): 10 s on 16 vCPUs (AMD EPYC).", "r²SCAN DFPT electron–phonon coupling with its ground state, Boltzmann resistivity and Eliashberg equations (17 atoms, 135 k-points, 5-point q-mesh, 2,560-point fine k- and q-mesh): 4.5 h on 60 vCPUs (Intel Xeon).", "Together these used 273 vCPU-hours."]}}